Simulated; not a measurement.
{"formula": "Ba3BiSb", "space_group": "P2_1/c", "property": "refractive index and optical absorption", "method": {"name": "r²SCAN with spin–orbit coupling, by independent particles, with the shift that would give HSE06's gap without the coupling, and without excitons, local fields or phonons", "program": "dft", "known_error": "In our tests it missed 15 measured gaps of compounds of Tl, Pb or Bi by 0.4 eV on average, mostly too low, and eight refractive indices were 4% too high."}, "notes": ["Each transition is smeared by 0.1 eV, which limits how well an onset is placed.", "The remaining notes are on the crystal's structure and ground state.", "Without spin–orbit coupling, a narrow gap in r²SCAN+rVV10 of a compound of Sb, Te, Hg or Tl can be too wide as well as too narrow.", "With spin–orbit coupling a gap in r²SCAN+rVV10 is usually too narrow, so it needn't be nearer the real one than the gap without."], "structure": {"cell": {"a": 10.126, "b": 9.435, "c": 9.603, "beta": 100.3}, "sites": [["Ba", "4e", 0.0599, 0.011, 0.2216], ["Ba", "4e", 0.2756, 0.111, 0.5883], ["Ba", "4e", 0.3785, 0.7049, 0.4787], ["Bi", "4e", 0.4115, 0.0659, 0.2639], ["Sb", "4e", 0.065, 0.7135, 0.0196]], "relaxed_in": "r²SCAN+rVV10", "starting_structure": "a calculated one from the Alexandria database"}, "values": {"refractive_index_at_long_wavelengths": 3.18, "electronic_permittivity": 10.1, "refractive_index_at_589_nm": 3.16, "refractive_index_at_589_nm_by_polarisation": {"at 25° from c": 3.11, "at 35° from a": 3.2, "along b": 3.16}, "birefringence_at_long_wavelengths": 0.1, "birefringence_at_589_nm": 0.087, "abbe_number": null, "onset_of_direct_absorption_at_1_per_μm_eV": 1.04, "onset_above_band_gap_eV": 0.32, "onset_of_direct_absorption_at_10_per_μm_eV": 1.42, "direct_absorption_at_589_nm_per_μm": 30, "efficiency_of_an_ideal_solar_cell_0.5_μm_thick_by_direct_absorption_percent": 19.4}, "ground_state": {"method": "r²SCAN+rVV10", "program": "dft", "energy_above_hull_meV_per_atom": 36, "magnetic_order": "none"}, "notes_on_the_results": {"notes": ["Every transition is moved up by 0.12 eV, which without the coupling would make the least direct gap 0.87 eV, as in HSE06. The coupling narrows r²SCAN's least direct gap by 0.10 eV, to 0.65 eV, which the shift makes 0.78 eV. It narrows r²SCAN's band gap by 0.11 eV, and the same change turns the 0.83 eV in HSE06 into 0.72 eV.", "The polarisations' onsets lie close together: their spread, from where one reaches 1 per μm to where all do, is 0.02 eV.", "Up to 8 eV, the mean ε₂, smoothed by 0.1 eV, has a peak of 9.3 at 1.8 eV.", "Light of 589 nm lies above the direct gap, so the index there is the real part of a complex one, which we haven't tested and which can change fast with the wavelength. The mean index doesn't rise from 656 nm to 486, where it is 3.39 and 2.94, so it has no Abbe number.", "Sunlight (AM1.5G) offers 59.7 mA/cm² above the band gap of 0.72 eV, of which a film 500 nm thick on a mirror, with no reflection at its front, absorbs 48.3 by direct transitions. With only the radiative loss of a perfect absorber with that gap, a film's efficiency would be 19.4%.", "Without the coupling, by the same functional and shift, absorption would reach 1 per μm at 1.11 eV, which is 0.28 eV above its band gap of 0.83 eV; at 589 nm the absorption would be 29 per μm and the index 3.34; a film's efficiency would be 22.3%.", "The onsets share the error of HSE06's gap. In our tests on 27 semiconductors to which it gave under 1 eV, HSE06 missed the measured gap by 0.2 eV on average."]}, "run_times": {"this_property": ["r²SCAN single point (20 atoms, 12 k-points): 20 s on 4 vCPUs (AMD EPYC).", "r²SCAN single point (20 atoms, 54 k-points): 16 s on 16 vCPUs (AMD EPYC).", "r²SCAN single point with band energies, 2 runs (20 atoms, 30 k-points): 20 s (bands at 25 k-points) and 56 s (bands at 81 k-points) on 16 vCPUs (AMD EPYC).", "HSE06 single point with band energies (20 atoms, 12 k-points, bands at 9 k-points): 41 s on 32 vCPUs (AMD EPYC).", "r²SCAN+SOC single point with band energies (20 atoms, 3×3×3 k-mesh, with a search for the band edges over many further k-points): 52 s on 16 vCPUs (AMD EPYC).", "r²SCAN+SOC ground state and band symmetries (20 atoms, 4×4×4 k-mesh): 14 min on 16 vCPUs (AMD EPYC).", "r²SCAN+SOC single point with independent-particle optics (20 atoms, 3×3×3 k-mesh, 6×6×6 k-mesh for the optics, 656 bands): 17 min on 16 vCPUs (AMD EPYC).", "r²SCAN single point with independent-particle optics, 2 runs (20 atoms, 328 bands): 1.8 min (36 k-points, k·p interpolation between the k-points) and 3.5 min (3×3×3 k-mesh, 6×6×6 k-mesh for the optics) on 16 vCPUs (AMD EPYC).", "Together these used 11 vCPU-hours."]}}